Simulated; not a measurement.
{"formula": "Y2PdPt4Ga3", "space_group": "P-4m2", "property": "relaxed structure and formation energy", "method": {"name": "r²SCAN", "program": "our DFT code", "known_error": "On alloys and other crystals with few anions or none in our tests, it missed measured formation enthalpies by 0.05 eV per atom and volumes by 1.5% on average. Its competing phases and elements may have used any of our builds. Put on one zero, their energies agreed within 0.13 meV per atom in nine of ten, but about one magnetic run in fifty ended in another state."}, "notes": ["A learned potential took the relaxation's first steps, and DFT finished it. No distortion of lower symmetry was looked for, except any that an order of spins or orbitals brings, so the crystal may be unstable against one.", "The values with spin–orbit coupling rest on a further run, with no atom moved. All the others leave it out. In our tests on six compounds, our DFT code and VASP differed by 0.01 eV per atom on average in the coupling's effect on the formation energy.", "The hull is built from a list of measured and predicted phases of these elements, in the same method. Most of those were relaxed by a learned potential and then loosely by DFT, which in a few left the potential's cell as it was.", "In our tests the cohesive energies of 22 transition metals missed by 0.4 eV per atom on average, and a compound carries its elements' errors in proportion.", "The states at the Fermi level are averaged over about 0.1 eV.", "A label such as Pt1 counts that element's sites, in the structure's order.", "The formation energy is relative to hcp Y (ferromagnetic in r²SCAN, unlike the real metal; the moments lower that metal by about 40 meV per Y atom), fcc Pd (ferromagnetic in r²SCAN, unlike the real metal; the moments lower that metal by about 10 meV per Pd atom), fcc Pt and α-Ga.", "Our list of phases has no other structure of this formula, so none was compared."], "values": {"formation_energy_eV_per_atom": -0.994, "energy_above_hull_meV_per_atom": 71, "cohesive_energy_eV_per_atom": 5.35, "band_gap_eV": 0.0, "states_at_fermi_level_per_eV_per_atom": 0.37, "unenhanced_sommerfeld_coefficient_mJ_per_K2_per_mol_of_atoms": 0.87, "density_g_per_cm3": 11.55, "volume_Å3_per_atom": 18.31, "magnetic_order": "none", "formation_energy_with_spin_orbit_eV_per_atom": -0.972, "band_gap_with_spin_orbit_eV": 0.0, "states_at_fermi_level_with_spin_orbit_per_eV_per_atom": 0.39, "dimensions_of_bonding": 3, "is_polar": false, "nearest_neighbours_Å": {"Pt–Ga": 2.43, "Pd–Pt": 2.68, "Y–Pt": 3.01}, "neighbours": {"Y": "8 Pt (4 at 3.01 and 4 at 3.54 Å), 6 Ga (4 at 3.17 and 2 at 3.44 Å) and 2 Pd at 3.44 Å", "Pd": "4 Pt at 2.68 Å, 4 Ga at 2.83 Å and 4 Y at 3.44 Å [distorted cuboctahedron]", "Pt1 and Pt2": "4 Ga at 2.50 Å, 4 Pt at 2.83 Å and 4 Y at 3.54 Å", "Pt3": "3 Ga (1 at 2.43 and 2 at 2.68 Å), 2 Pd at 2.68 Å and 4 Y at 3.01 Å", "Ga1": "4 Pt at 2.68 Å, 4 Pd at 2.83 Å and 4 Y at 3.44 Å [distorted cuboctahedron]", "Ga2": "5 Pt (1 at 2.43 and 4 at 2.50 Å) and 4 Y at 3.17 Å"}, "lowest_mixture_of_other_formulas": [{"formula": "YPdPt2Ga2", "space_group": "P-3m1", "share_of_atoms": 0.6, "formation_energy_eV_per_atom": -1.007, "structure_is_from": "Alexandria"}, {"formula": "Y6Pt13Ga4", "space_group": "Im-3m", "share_of_atoms": 0.23, "formation_energy_eV_per_atom": -1.173}, {"formula": "Y4Pt7Ga6", "space_group": "Im-3m", "share_of_atoms": 0.17, "formation_energy_eV_per_atom": -1.127, "structure_is_from": "our own calculations"}], "energy_above_that_mixture_meV_per_atom": 71}, "structure": {"cell": {"a": 4.006, "c": 11.41}, "sites": [["Y", "2g", 0, 0.5, 0.2447], ["Pd", "1a", 0, 0, 0], ["Pt", "1c", 0.5, 0.5, 0.5], ["Pt", "1d", 0, 0, 0.5], ["Pt", "2g", 0, 0.5, 0.8437], ["Ga", "1b", 0.5, 0.5, 0], ["Ga", "2g", 0, 0.5, 0.6309]], "relaxed_in": "r²SCAN", "before_relaxation": {"source": "a calculated one from the Alexandria database", "space_group": "P-4m2", "cell": {"a": 4.016, "c": 11.624}, "sites": [["Y", "2g", 0, 0.5, 0.2434], ["Pd", "1a", 0, 0, 0], ["Pt", "1c", 0.5, 0.5, 0.5], ["Pt", "1d", 0, 0, 0.5], ["Pt", "2g", 0, 0.5, 0.8421], ["Ga", "1b", 0.5, 0.5, 0], ["Ga", "2g", 0, 0.5, 0.6316]]}}, "notes_on_the_results": {"notes": ["No lower state came from starting with parallel spins."]}, "run_times": {"relaxation_and_ground_state": ["The learned potential PET-MAD, first guess at the structure, which DFT may not use (10 atoms): 15 s on 4 vCPUs (Intel Xeon).", "Our DFT code, r²SCAN single point, 5 runs (10 atoms): from 27 s (50 k-points, spin-polarised) to 46 s (432 k-points) on 4 vCPUs (Intel Xeon), summing to 3.0 min.", "Our DFT code, r²SCAN relaxation (10 atoms, 196 k-points, 5 steps): 59 s on 4 vCPUs (Intel Xeon).", "Our DFT code, r²SCAN relaxation (10 atoms, 432 k-points, 4 steps): 27 s on 16 vCPUs (Intel Xeon).", "Our DFT code, r²SCAN single point with band energies (10 atoms, 256 k-points, bands at 115 k-points): 19 s on 16 vCPUs (Intel Xeon).", "Our DFT code, r²SCAN single point with density of states (10 atoms, 147 k-points, 1,176-point k-mesh for the density of states): 55 s on 4 vCPUs (Intel Xeon).", "Our DFT code, r²SCAN+SOC single point with density of states (10 atoms, 147 k-points, 1,176-point k-mesh for the density of states): 48 s on 16 vCPUs (Intel Xeon).", "Together these used 46 vCPU-minutes."]}}